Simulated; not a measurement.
{"title": "CH₃(g) + H* → CH₄(g), at a surface Si atom on H-covered 3C-SiC(001)-2×1", "sort": "abstraction by a radical", "process": "epitaxy on 3C-SiC from the vapour, or its doping, pretreatment or contamination", "equation": "CH₃(g) + H* → CH₄(g)", "surface": "H-covered 3C-SiC(001)-2×1: rows of dimers, eight to a cell, on the face that ends in Si. Each dangling bond bears H. The site is a surface Si atom. In the equation, * marks a group on the surface.", "molecules": ["the methyl radical"], "series": [{"series": "abstraction by a radical, as the crystal changes (reaction: CH₃(g) + H* → CH₄(g); face: (001)-2×1; cover of the other sites: H)", "what_changes": "the crystal", "here": "3C-SiC, at a surface Si atom"}, {"series": "abstraction by a radical, as the reaction changes (crystal: 3C-SiC; face: (001)-2×1; cover of the other sites: H; at a surface Si atom)", "what_changes": "the reaction", "here": "CH₃(g) + H* → CH₄(g)"}], "method": {"slab": "The slab has 7 atomic layers, and was built at the bulk's r²SCAN+rVV10 lattice constants. Its lowest two layers are held, as is the underside's ending of H on dimers. The top's reconstruction and cover were chosen, and weren't tested against others. For this record DFT relaxed all but the 48 held atoms of the slab's 144 (Si₆₄C₄₈H₃₂), in a periodic cell of 12.31 by 12.31 Å at 90° (1.52 nm²) that is 25 Å high.", "dft": "Plane-wave PAW DFT in our DFT code, with a cutoff of 510 eV (around which the plane waves fade out), a 2×2 mesh of k-points shifted from Γ by 0.5 and 0.5 of a step, Gaussian smearing of 0.02 eV and a dipole correction. Each gas is one molecule in a box, at the same cutoff. Structures were converged on r²SCAN+rVV10's own forces, to 0.03 eV/Å unless a doubt says otherwise, by our optimiser, in which a learned potential only chooses the next point. Each energy is then a single point with a search for lower electronic states, magnetic ones included. The values in HSE06-D3(BJ), rev-vdW-DF2, RPBE and ωB97M-V are such single points on r²SCAN+rVV10's structures, and not those methods' own minima or saddles. RPBE has no dispersion term, so can put a state that dispersion binds, as it does a large adsorbed molecule, far too high.", "search": "Paths were searched with the potential PET-MAD (PET-MAD-S 1.6, learned from r²SCAN without spin), with D3(BJ) added. From 1 choice of reacting atoms it relaxed 80 poses with the bonds half made, tried to climb from 8 of them to saddles, and drove the bonds from 10 other starts, and found 10 paths, repeats included. One of the lowest paths was then tried in DFT. Each saddle has a negative curvature in DFT, and was followed down on both sides. A lower path, or another reaction altogether, may exist. Any barrier between the gas and the path's start wasn't searched for in DFT.", "zero_point_terms": "They are harmonic, from the vibrations of 12 atoms at and around the reacting bonds, with all the others held. Each is for r²SCAN+rVV10's own states, and needn't suit a method whose value is between others."}, "known_errors": ["This sort of step missed our check against measurements. Against 3 measured activation energies for an H atom to take hydrogen from silicon or diamond, with zero-point terms added and the lowest of our mechanisms for each, r²SCAN+rVV10 was off by 0.15 eV on average (131% of their mean size), and too low in each. Most of that error is diamond's, as silicon has almost no barrier.", "In 94 random steps of this kind, a second search with two to four times the tries found a path more than 0.1 eV lower, or one with no barrier, in 6, where barriers averaged 1.0 eV. Six slower ones hadn't ended, and neither search can find a mechanism that wasn't among its routes.", "On our structures, mostly of non-metals, VASP's single points repeated 133 of r²SCAN+rVV10's barriers to 0.008 eV on average (1% of their mean size), and 159 reaction energies to 0.012 eV (1%). A finer k-mesh moved such values by under 0.01 eV on average (under 1%), and by 0.17 eV at most.", "Energies are electronic ones, extrapolated to no smearing, with no zero-point, thermal or entropy terms and no spin–orbit coupling. They hold for this slab and coverage, and the slab's size wasn't varied for this case."], "reacting_bonds": {"site_and_mechanism": "the radical bonds to the H atom", "bonds_to_form": ["C145–H143"], "bonds_to_break": ["Si11–H143"]}, "outcome": "One saddle was found on the path.", "values": [{"quantity": "barrier", "definition": "The energy of the saddle less that of the path's start.", "eV": {"r²SCAN+rVV10": 0.18, "HSE06-D3(BJ)": 0.17, "rev-vdW-DF2": 0.09, "RPBE": 0.12, "ωB97M-V": 0.33}, "agreement": "The slab's 4 methods with dispersion span 0.24 eV, or 133% of r²SCAN+rVV10's value.", "zero_point_term_to_add_eV": {"r²SCAN+rVV10": -0.03}}, {"quantity": "saddle's energy from the gas", "definition": "The energy of the saddle less that of the reactants apart. It's negative where the saddle lies below the gas's level.", "eV": {"r²SCAN+rVV10": 0.04, "HSE06-D3(BJ)": 0.0, "rev-vdW-DF2": -0.06, "RPBE": 0.2, "ωB97M-V": 0.15}, "agreement": "The slab's 4 methods with dispersion disagree on the sign, and span 0.21 eV. RPBE, without dispersion, has the same sign as r²SCAN+rVV10.", "zero_point_term_to_add_eV": {"r²SCAN+rVV10": 0.02}}, {"quantity": "reverse barrier", "definition": "The energy of the saddle less that of the path's end.", "eV": {"r²SCAN+rVV10": 1.08, "HSE06-D3(BJ)": 1.1, "rev-vdW-DF2": 1.12, "RPBE": 1.28, "ωB97M-V": 1.17}, "agreement": "The slab's 4 methods with dispersion span 0.09 eV, or 8% of r²SCAN+rVV10's value.", "zero_point_term_to_add_eV": {"r²SCAN+rVV10": -0.18}}, {"quantity": "largest rise", "definition": "Each method's own largest rise from one state to a later one, between the reactants and the products, among the states that it calculated. In r²SCAN+rVV10 it's from the path's start to the saddle.", "eV": {"r²SCAN+rVV10": 0.18, "HSE06-D3(BJ)": 0.17, "rev-vdW-DF2": 0.1, "RPBE": 0.2, "ωB97M-V": 0.33}, "agreement": "The slab's 4 methods with dispersion span 0.23 eV, or 128% of r²SCAN+rVV10's value.", "zero_point_term_to_add_eV": {"r²SCAN+rVV10": -0.03}}, {"quantity": "adsorption energy", "definition": "The energy of the path's start less that of the reactants apart. It's negative where the gas binds, before it reacts. Only places near the reacting sites were searched.", "eV": {"r²SCAN+rVV10": -0.14, "HSE06-D3(BJ)": -0.18, "rev-vdW-DF2": -0.15, "RPBE": 0.08, "ωB97M-V": -0.18}, "agreement": "The slab's 4 methods with dispersion agree on the sign, and span 0.04 eV, or 29% of r²SCAN+rVV10's value. RPBE, without dispersion, has the opposite sign to r²SCAN+rVV10.", "zero_point_term_to_add_eV": {"r²SCAN+rVV10": 0.05}}, {"quantity": "reaction energy", "definition": "The energy of the products apart less that of the reactants apart. It's negative where the step releases energy. The surface after was relaxed from this path's end, and may not be in its lowest form.", "eV": {"r²SCAN+rVV10": -0.95, "HSE06-D3(BJ)": -0.97, "rev-vdW-DF2": -1.09, "RPBE": -1.12, "ωB97M-V": -0.91}, "agreement": "The slab's 4 methods with dispersion agree on the sign, and span 0.18 eV, or 19% of r²SCAN+rVV10's value. RPBE, without dispersion, has the same sign as r²SCAN+rVV10.", "zero_point_term_to_add_eV": {"r²SCAN+rVV10": 0.17}}, {"quantity": "reaction energy before anything leaves", "definition": "The energy of the path's end less that of the reactants apart.", "eV": {"r²SCAN+rVV10": -1.04, "HSE06-D3(BJ)": -1.1, "rev-vdW-DF2": -1.19, "RPBE": -1.08, "ωB97M-V": -1.02}, "agreement": "The slab's 4 methods with dispersion agree on the sign, and span 0.17 eV, or 16% of r²SCAN+rVV10's value. RPBE, without dispersion, has the same sign as r²SCAN+rVV10.", "zero_point_term_to_add_eV": {"r²SCAN+rVV10": 0.2}}, {"quantity": "desorption energy of what leaves", "definition": "The energy of the products apart less that of the path's end. It includes the surface's relaxation afterwards, and no barrier to it was searched for.", "eV": {"r²SCAN+rVV10": 0.09, "HSE06-D3(BJ)": 0.13, "rev-vdW-DF2": 0.1, "RPBE": -0.04, "ωB97M-V": 0.11}, "agreement": "The slab's 4 methods with dispersion agree on the sign, and span 0.04 eV. RPBE, without dispersion, has the opposite sign to r²SCAN+rVV10.", "zero_point_term_to_add_eV": {"r²SCAN+rVV10": -0.03}}], "rate_constants": {"about": "log₁₀ of rates in s⁻¹ over one saddle at one site, by harmonic transition-state theory. Each takes its method's energies, and r²SCAN+rVV10's quantum vibrations of the atoms that the zero-point terms cover, with those under 50 cm⁻¹ raised to that. The spread is that of the methods with dispersion. It isn't the whole error, since tunnelling, other paths, anharmonic motion and the other atoms' entropy are left out. None is given where a barrier is too low for the theory, or from a molecule that the method binds by under 3kT. They haven't been checked against measurements, and aren't rates of growth or etching.", "tables": [{"of": "From the gas over the saddle. It's for a free site and an ideal gas at 1 Torr, and holds while adsorbed molecules mostly desorb again. None is given where they would mostly fill the site.", "rates": [{"celsius": 1100, "log10_per_second": {"r²SCAN+rVV10": 3.8, "HSE06-D3(BJ)": 4.0, "rev-vdW-DF2": 4.2, "RPBE": 3.2, "ωB97M-V": 3.4}, "spread_in_decades": 0.8}, {"celsius": 1350, "log10_per_second": {"r²SCAN+rVV10": 4.0, "HSE06-D3(BJ)": 4.1, "rev-vdW-DF2": 4.3, "RPBE": 3.5, "ωB97M-V": 3.6}, "spread_in_decades": 0.7}, {"celsius": 1600, "log10_per_second": {"r²SCAN+rVV10": 4.1, "HSE06-D3(BJ)": 4.2, "rev-vdW-DF2": 4.4, "RPBE": 3.7, "ωB97M-V": 3.8}, "spread_in_decades": 0.6}]}]}, "notes": ["Where two minima follow each other on the path, the saddle between them wasn't located. They can differ in conformation or in bonding.", "In the potential, 10 of the 10 paths that were found reached the product with no saddle."], "states": {"about": "All of these are r²SCAN+rVV10's, unless a key names another method. An atom's number is its place in the cell, and a bonded neighbour is any atom within about 1.3 times the sum of the covalent radii, which at a saddle can be a mere contact. Energies count from the surface before the step, with any arriving gas far away. An imaginary wavenumber is from DFT's curvature along a direction that the optimiser's model gave, so its size is a lower limit. Stiff vibrations are the harmonic ones above 1300 cm⁻¹, of the atoms around the reacting bonds alone. Bader's charges are left out where their basins were doubtful, and on a slab with covalent bonds between like atoms, where their signs can mislead. Löwdin's are on another scale, and are too positive by the electrons that their orbitals miss, as their mean shows. Atoms' moments are Hirshfeld's. A slab's gap and edges are those of the whole thin slab at its k-points, surface states and underside included, so they aren't the material's own. Those points omit Γ, so they can overstate even the slab's gap, and serve only to compare states. Where a molecule has no bound empty level, its LUMO is a state of its box. The dipole is the whole cell's, and is positive where its positive end is on top.", "in_order": [{"state": "the surface before the step", "is": "a minimum", "lengths_Å": {"Si11–H143": 1.49}, "stiff_vibrations_per_cm": [2198, 2203], "bonded_neighbours_Å": {"Si11": "H143 1.49, C23 1.89, C27 1.89, Si12 2.38", "H143": "Si11 1.49"}, "loewdin_charges_e": {"Si11": 0.65, "H143": -0.08, "mean of all atoms": 0.04}, "gap_eV": {"r²SCAN+rVV10": 2.49, "HSE06-D3(BJ)": 3.03}, "band_edges_from_the_vacuum_eV": {"r²SCAN+rVV10": {"highest_filled": -5.5, "lowest_empty": -3.01}, "HSE06-D3(BJ)": {"highest_filled": -5.82, "lowest_empty": -2.79}}, "dipole_e_Å": 0.13}, {"state": "the arriving gas", "is": "a molecule of CH₃", "stiff_vibrations_per_cm": [1402, 1403, 3114, 3293, 3294], "bonded_neighbours_Å": {"C145": "H148 1.08, H147 1.08, H146 1.08"}, "loewdin_charges_e": {"C145": -0.48, "mean of all atoms": 0.04}, "moments_muB": {"molecule": 1.0, "C145": 0.82}, "homo_lumo_gap_eV": {"r²SCAN+rVV10": 3.84, "HSE06-D3(BJ)": 4.4}}, {"state": "the path's start", "is": "a minimum", "energy_eV": -0.14, "lengths_Å": {"C145–H143": 3.12, "Si11–H143": 1.48}, "stiff_vibrations_per_cm": [1399, 1402, 2206, 2212, 3109, 3288, 3290], "bonded_neighbours_Å": {"Si11": "H143 1.48, C23 1.89, C27 1.89, Si12 2.38", "H143": "Si11 1.48", "C145": "H146 1.08, H147 1.08, H148 1.08"}, "loewdin_charges_e": {"Si11": 0.65, "H143": -0.08, "C145": -0.48, "mean of all atoms": 0.04}, "moments_muB": {"cell": 1.0, "C145": 0.78}, "gap_eV": {"r²SCAN+rVV10": 2.48, "HSE06-D3(BJ)": 3.03}, "dipole_e_Å": 0.16}, {"state": "intermediate 1", "is": "a minimum", "energy_eV": -0.09, "lengths_Å": {"C145–H143": 2.72, "Si11–H143": 1.49}}, {"state": "the saddle", "is": "a saddle", "energy_eV": 0.04, "lengths_Å": {"C145–H143": 1.7, "Si11–H143": 1.58}, "angles_deg": {"Si11–H143–C145": 166}, "imaginary_wavenumber_per_cm": 586, "stiff_vibrations_per_cm": [1402, 1407, 2195, 3091, 3256, 3258], "bonded_neighbours_Å": {"Si11": "H143 1.58, C23 1.89, C27 1.89, Si12 2.38", "H143": "Si11 1.58", "C145": "H147 1.08, H148 1.08, H146 1.08"}, "loewdin_charges_e": {"Si11": 0.61, "H143": -0.02, "C145": -0.51, "mean of all atoms": 0.04}, "moments_muB": {"cell": 1.0, "C145": 0.59, "Si11": 0.15}, "gap_eV": {"r²SCAN+rVV10": 1.88, "HSE06-D3(BJ)": 2.45}, "dipole_e_Å": 0.18}, {"state": "the path's end", "is": "a minimum", "energy_eV": -1.04, "lengths_Å": {"C145–H143": 1.09, "Si11–H143": 3.07}, "bonded_neighbours_Å": {"Si11": "C23 1.89, C27 1.89, Si12 2.39", "H143": "C145 1.09", "C145": "H146 1.09, H147 1.09, H148 1.09, H143 1.09"}, "loewdin_charges_e": {"Si11": 0.49, "H143": 0.18, "C145": -0.64, "mean of all atoms": 0.04}, "moments_muB": {"cell": 1.0, "Si11": 0.56}, "gap_eV": {"r²SCAN+rVV10": 1.6, "HSE06-D3(BJ)": 1.99}, "dipole_e_Å": 0.12}, {"state": "the surface after the step", "is": "a minimum", "stiff_vibrations_per_cm": [2207], "bonded_neighbours_Å": {"Si11": "C27 1.89, C23 1.89, Si12 2.39"}, "loewdin_charges_e": {"Si11": 0.49, "mean of all atoms": 0.04}, "moments_muB": {"cell": 1.0, "Si11": 0.58}, "gap_eV": {"r²SCAN+rVV10": 1.61, "HSE06-D3(BJ)": 2.01}, "band_edges_from_the_vacuum_eV": {"r²SCAN+rVV10": {"highest_filled": -5.08, "lowest_empty": -3.47}, "HSE06-D3(BJ)": {"highest_filled": -5.32, "lowest_empty": -3.31}}, "dipole_e_Å": 0.11}, {"state": "the leaving gas", "is": "a molecule of CH₄", "lengths_Å": {"C145–H143": 1.09}, "bonded_neighbours_Å": {"H143": "C145 1.09", "C145": "H146 1.09, H148 1.09, H147 1.09, H143 1.09"}, "loewdin_charges_e": {"H143": 0.21, "C145": -0.65, "mean of all atoms": 0.04}, "homo_lumo_gap_eV": {"r²SCAN+rVV10": 9.74, "HSE06-D3(BJ)": 10.18}}]}, "structures": {"about": "Positions in Å of the reacting groups and the atoms that hold them, with the vacuum along +z. The slab is periodic in its plane, so two bonded atoms may be printed a cell apart. The minima and saddles are r²SCAN+rVV10's.", "the path's start": "Si11 6.50 6.15 13.79; Si12 8.89 6.15 13.79; C23 6.18 4.61 12.76; C27 6.18 7.70 12.76; H143 5.78 6.14 15.09; C145 7.73 7.49 17.11; H146 8.67 8.02 17.06; H147 6.80 8.03 17.18; H148 7.73 6.41 17.20", "the saddle": "Si11 6.50 6.16 13.80; Si12 8.88 6.16 13.78; C23 6.17 4.61 12.76; C27 6.17 7.70 12.76; H143 5.86 6.19 15.24; C145 5.51 6.43 16.89; H146 6.52 6.55 17.26; H147 4.91 7.33 16.81; H148 5.01 5.50 17.09", "the path's end": "Si11 6.50 6.15 13.79; Si12 8.89 6.16 13.79; C23 6.17 4.60 12.75; C27 6.17 7.71 12.76; H143 5.51 6.92 16.59; C145 5.29 7.08 17.65; H146 6.21 7.24 18.19; H147 4.64 7.94 17.76; H148 4.79 6.19 18.04"}, "run_times": ["relaxations with the learned potential PET-MAD and D3(BJ) (144 atoms): 103 s on 8 vCPUs (AMD EPYC).", "search for the step's paths with the learned potential PET-MAD and D3(BJ) (148 atoms): 1,255 s on 16 vCPUs (AMD EPYC).", "r²SCAN+rVV10 relaxation in our DFT code, with the learned potential PET-MAD choosing the steps, 2 runs (143 to 144 atoms): 52 to 181 s each on 16 vCPUs (AMD EPYC).", "r²SCAN+rVV10 single point in our DFT code, with a search for lower electronic states, 6 runs (143 to 148 atoms): 103 to 236 s each on 16 vCPUs (AMD EPYC).", "r²SCAN+rVV10 relaxation of a molecule in our DFT code, with the learned potential PET-MAD choosing the steps, 2 runs (4 to 5 atoms): 15 to 38 s each on 8 vCPUs (AMD EPYC).", "r²SCAN+rVV10 single point of a molecule in our DFT code, with a search for lower electronic states, 2 runs (4 to 5 atoms): 13 to 19 s each on 8 vCPUs (AMD EPYC).", "r²SCAN+rVV10 search for saddles and their ends in our DFT code, with the learned potential PET-MAD choosing the steps (148 atoms): 1,995 s on 16 vCPUs (AMD EPYC).", "rev-vdW-DF2 single point of a molecule in our DFT code, with a search for lower electronic states, 2 runs (4 to 5 atoms): 10 to 12 s each on 8 vCPUs (AMD EPYC).", "RPBE single point of a molecule in our DFT code, with a search for lower electronic states, 2 runs (4 to 5 atoms): 6 to 8 s each on 8 vCPUs (AMD EPYC).", "HSE06-D3(BJ) single point of a molecule in our DFT code, with a search for lower electronic states, 2 runs (4 to 5 atoms): 12 s each on 8 vCPUs (AMD EPYC).", "ωB97M-V single point of a molecule in our DFT code, with a search for lower electronic states, 2 runs (4 to 5 atoms): 27 to 28 s each on 8 vCPUs (AMD EPYC).", "rev-vdW-DF2 single point in our DFT code, with a search for lower electronic states (144 atoms): 55 s on 16 vCPUs (AMD EPYC).", "RPBE single point in our DFT code, with a search for lower electronic states (144 atoms): 46 s on 16 vCPUs (AMD EPYC).", "HSE06-D3(BJ) single point in our DFT code, with a search for lower electronic states (144 atoms): 21 s on one H200.", "ωB97M-V single point in our DFT code, with a search for lower electronic states (144 atoms): 75 s on one H200.", "rev-vdW-DF2 single points on 4 structures in our DFT code, with a search for lower electronic states (148 atoms): 350 s on 16 vCPUs (AMD EPYC).", "RPBE single points on 4 structures in our DFT code, with a search for lower electronic states (148 atoms): 285 s on 16 vCPUs (AMD EPYC).", "HSE06-D3(BJ) single points on 4 structures in our DFT code, with a search for lower electronic states (148 atoms): 79 s on one H200.", "ωB97M-V single points on 4 structures in our DFT code, with a search for lower electronic states (148 atoms): 305 s on one H200.", "r²SCAN+rVV10 force constants by finite differences in our DFT code, 5 runs (143 to 148 atoms): 442 to 1,393 s each on 16 vCPUs (AMD EPYC).", "r²SCAN+rVV10 force constants by finite differences in our DFT code, 2 runs (4 to 5 atoms): 45 to 78 s each on 8 vCPUs (AMD EPYC)."]}